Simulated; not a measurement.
{"material": "amorphous In₃₈Zn₃₅Ga₂₇ oxide", "family": "amorphous oxide semiconductors", "design": {"base": "Zn", "second": "In", "second_percent": 38, "third": "Ga", "third_percent": 27, "fourth": null, "fourth_percent": 0}, "nominal_atomic_percent": {"Ga": 11.61, "In": 16.34, "O": 56.99, "Zn": 15.05}, "method": "One cell of this glass, which learned potentials quenched from the melt and DFT then relaxed. One cell's values scatter about the glass's. Springs kept the hot anions from pairing. So fast a quench leaves more disorder than a real glass has, and the composition may really crystallise or unmix. VASP then calculated the cells in r²SCAN+rVV10 at one k-point, without spin. A cell counts as relaxed if no force is over 0.15 eV/Å. A learned potential proposes how the ions follow a strain or a field, and directions in which it slides are pinned. That can leave one cell's modulus a fifth too high. The moduli are Voigt's averages, an upper bound. Neighbours are counted within 1.32 times the cation's usual distance to its three nearest anions, and their means are over the cations. The mean bond length averages each kind of bond's median. The formation energy is from the elements' crystals and molecules, whose runs had their own cutoff and k-meshes, with no correction. The electrons' responses are plain r²SCAN's. ε∞ is from our DFT code, by perturbation theory on a 3×3×3 mesh, with the cells as VASP had relaxed them. The ions' part of κ is VASP's, with Born charges from a finite field at one k-point. The spectrum is VASP's, of independent electrons on a 3×3×3 mesh, with the empty bands raised by HSE06's shift. Tauc's line is fitted where α is 30,000 to 200,000 per cm, and no gap is given where it ends well below the cells' lowest transitions. The index is at 633 nm, from our DFT code's ε∞, with that spectrum's dispersion.", "check_against_measurements": {"summary": "Against measurements on dense films and bulk glasses of oxides and oxynitrides, this method's mean error, and its root-mean-square error in a change, were: density 1% low and 5% (45 cases); Young's modulus 18% low and 21% (29 cases); index 1% high and 3% (34 cases); dielectric constant κ 3% low and 37% (76 cases); Tauc gap 13% low and 23% (31 cases, and 1 with no value). Over amorphous materials of all sorts, they were 1% high and 2% for 50 bond lengths, and 1% high and 13% for 53 coordination numbers. No formation energy or thermal conductivity was compared. Those cases had ε∞ from VASP's finite field at one k-point, so the index and κ with our DFT code's ε∞ haven't been compared with measurements.", "properties": {"density": {"bar": "met", "least_change_taken_as_resolved": "12%"}, "Young's modulus": {"bar": "missed, with an error in a change of 21% (23% among films), against a bar of 11% and 64% for predicting no change", "least_change_taken_as_resolved": "26%"}, "refractive index": {"bar": "missed, with an error in a change of 4.1% among films, against a bar of 3.5% and 19% for predicting no change", "least_change_taken_as_resolved": "7%"}, "dielectric constant κ": {"bar": "missed, with an error in a change of 37% (45% among films), against a bar of 15% and 90% for predicting no change", "least_change_taken_as_resolved": "57%"}, "mean bond length": {"bar": "missed, with an error in a change of 2.7% among films, against a bar of 2% and 22% for predicting no change", "least_change_taken_as_resolved": "4%"}, "mean coordination number": {"bar": "missed, with an error in a change of 13% (15% among films), against a bar of 10% and 69% for predicting no change", "least_change_taken_as_resolved": "17%"}}}, "atoms_in_the_cell": {"Ga": 12, "In": 16, "O": 57, "Zn": 15}, "density_g_per_cm3": 6.192, "youngs_modulus_gpa": 104.637, "mean_coordination": 4.814, "mean_bond_length_angstrom": 2.042, "formation_energy_ev_per_atom": -1.794, "static_dielectric_constant": 14.14, "refractive_index": 2.111, "bulk_modulus_gpa": 100.391, "shear_modulus_gpa": 39.447, "electronic_dielectric_constant": 4.231, "hse06_gap_between_levels_at_gamma_ev": 2.594, "failures": [], "structure_from_the_learned_potential": {"cubic_cell_side_angstrom": 10.741, "positions_angstrom": {"Ga": [[9.987, 7.528, 5.084], [2.65, 4.893, 8.41], [1.565, 0.25, 6.899], [6.233, 5.156, 3.676], [1.364, 4.934, 5.432], [0.301, 9.11, 9.124], [8.422, 8.24, 9.24], [8.84, 4.091, 5.372], [5.976, 0.642, 9.053], [8.019, 3.004, 2.239], [5.116, 1.081, 2.019], [7.205, 10.694, 3.728]], "In": [[5.569, 3.517, 10.533], [0.9, 6.431, 10.511], [2.207, 8.248, 6.045], [2.683, 4.684, 2.699], [8.734, 0.864, 0.105], [6.317, 3.134, 6.642], [4.817, 10.41, 6.454], [1.476, 7.734, 3.033], [2.771, 2.512, 0.313], [8.589, 10.414, 6.787], [10.048, 5.757, 7.693], [5.061, 8.319, 3.616], [10.521, 2.451, 7.572], [6.261, 8.878, 0.814], [3.052, 9.719, 0.425], [4.24, 6.338, 0.457]], "O": [[2.082, 9.556, 2.309], [8.44, 5.173, 8.958], [7.523, 2.886, 0.33], [1.52, 9.378, 7.783], [9.808, 2.296, 9.543], [10.512, 0.593, 6.503], [9.812, 10.009, 0.889], [2.82, 5.138, 6.591], [9.332, 9.881, 8.822], [3.734, 1.648, 3.061], [1.951, 3.431, 4.384], [2.264, 6.468, 1.432], [6.294, 2.498, 8.735], [4.615, 2.01, 6.196], [9.961, 5.38, 0.772], [4.529, 8.453, 10.344], [2.783, 10.485, 5.601], [4.756, 10.004, 1.851], [4.004, 4.258, 1.09], [6.814, 1.499, 2.681], [4.442, 4.663, 4.014], [1.352, 8.531, 10.492], [9.873, 7.365, 3.131], [0.852, 4.877, 9.003], [7.997, 7.746, 0.237], [8.698, 8.574, 5.868], [4.741, 1.631, 0.293], [0.639, 6.742, 6.229], [7.093, 7.732, 8.097], [8.46, 2.956, 6.907], [10.67, 4.112, 6.318], [5.607, 5.044, 7.137], [3.113, 6.408, 9.348], [1.071, 5.727, 3.735], [3.212, 7.56, 4.302], [7.363, 9.247, 2.62], [4.213, 8.273, 6.792], [7.327, 4.791, 2.224], [6.971, 10.55, 10.349], [0.56, 8.908, 4.727], [10.15, 7.413, 9.035], [4.261, 0.25, 8.478], [6.052, 5.543, 10.314], [1.314, 3.456, 1.474], [1.77, 1.863, 7.691], [8.851, 5.96, 5.81], [9.586, 2.124, 1.627], [6.066, 6.748, 4.739], [3.524, 3.475, 9.244], [9.502, 3.77, 3.635], [7.043, 3.862, 4.79], [0.764, 0.871, 3.39], [6.704, 0.115, 7.382], [8.552, 0.466, 4.781], [5.67, 10.055, 4.597], [1.862, 0.668, 0.161], [5.433, 7.164, 1.953]], "Zn": [[9.028, 8.573, 1.883], [3.797, 2.796, 4.642], [0.61, 0.111, 1.596], [10.363, 10.647, 4.529], [7.29, 7.262, 6.156], [3.663, 2.062, 7.942], [10.405, 3.481, 0.337], [4.472, 5.881, 5.758], [7.94, 5.702, 0.402], [2.595, 0.194, 3.672], [4.132, 7.951, 8.585], [8.128, 3.289, 9.095], [10.005, 5.451, 2.738], [0.396, 2.716, 3.202], [6.624, 5.873, 8.482]]}}, "structure_relaxed_by_dft": {"cubic_cell_side_angstrom": 10.699, "positions_angstrom": {"Ga": [[9.919, 7.516, 5.072], [2.642, 4.853, 8.376], [1.584, 0.26, 6.892], [6.199, 5.197, 3.604], [1.346, 4.922, 5.408], [0.286, 9.123, 9.157], [8.362, 8.251, 9.196], [8.784, 4.089, 5.339], [5.895, 0.638, 9.092], [8.009, 2.976, 2.229], [5.114, 1.057, 1.999], [7.192, 10.655, 3.725]], "In": [[5.556, 3.505, 10.477], [0.908, 6.4, 10.459], [2.179, 8.21, 6.05], [2.666, 4.667, 2.693], [8.73, 0.819, 0.054], [6.279, 3.124, 6.595], [4.806, 10.35, 6.448], [1.449, 7.703, 3.021], [2.788, 2.474, 0.353], [8.543, 10.446, 6.777], [9.991, 5.758, 7.67], [4.983, 8.298, 3.616], [10.499, 2.468, 7.531], [6.256, 8.802, 0.844], [3.049, 9.67, 0.417], [4.231, 6.3, 0.473]], "O": [[2.095, 9.512, 2.305], [8.393, 5.153, 8.92], [7.499, 2.858, 0.314], [1.504, 9.351, 7.785], [9.783, 2.271, 9.485], [10.486, 0.602, 6.489], [9.851, 9.923, 0.789], [2.799, 5.134, 6.562], [9.274, 9.907, 8.807], [3.691, 1.663, 2.976], [1.947, 3.411, 4.373], [2.269, 6.436, 1.433], [6.234, 2.486, 8.689], [4.607, 1.966, 6.147], [9.945, 5.359, 0.754], [4.535, 8.399, 10.323], [2.788, 10.417, 5.581], [4.748, 9.929, 1.877], [4.021, 4.207, 1.107], [6.781, 1.514, 2.694], [4.418, 4.656, 3.982], [1.384, 8.474, 10.463], [9.823, 7.336, 3.119], [0.83, 4.831, 8.958], [7.978, 7.706, 0.236], [8.651, 8.593, 5.867], [4.758, 1.561, 0.244], [0.62, 6.724, 6.224], [7.015, 7.722, 8.072], [8.409, 2.923, 6.88], [10.595, 4.112, 6.273], [5.543, 5.009, 7.12], [3.091, 6.369, 9.327], [1.033, 5.699, 3.713], [3.172, 7.493, 4.302], [7.406, 9.248, 2.584], [4.202, 8.207, 6.757], [7.35, 4.792, 2.192], [6.947, 10.476, 10.336], [0.559, 8.874, 4.711], [10.095, 7.419, 9.004], [4.194, 0.208, 8.461], [6.023, 5.532, 10.275], [1.316, 3.444, 1.463], [1.793, 1.914, 7.611], [8.787, 5.967, 5.783], [9.568, 2.059, 1.597], [6.036, 6.758, 4.719], [3.52, 3.452, 9.234], [9.454, 3.723, 3.605], [6.991, 3.882, 4.752], [0.771, 0.868, 3.393], [6.654, 0.115, 7.402], [8.524, 0.525, 4.774], [5.657, 10.01, 4.59], [1.855, 0.657, 0.14], [5.429, 7.081, 2.001]], "Zn": [[9.045, 8.536, 1.839], [3.793, 2.778, 4.604], [0.607, 0.135, 1.602], [10.324, 10.604, 4.528], [7.231, 7.284, 6.135], [3.679, 2.06, 7.912], [10.38, 3.455, 0.315], [4.449, 5.89, 5.733], [7.931, 5.671, 0.369], [2.598, 0.19, 3.662], [4.131, 7.904, 8.56], [8.089, 3.256, 9.036], [9.925, 5.423, 2.717], [0.407, 2.707, 3.187], [6.573, 5.854, 8.44]]}}, "run_times": ["r²SCAN response to a field in our DFT code, 4 runs (100 atoms): 27 to 43 s each on one H100."]}